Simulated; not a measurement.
{"material": "amorphous Si₀.₉Al₀.₁O₁.₁₉N₀.₅₁ on 4H-SiC", "family": "amorphous insulators on GaN and silicon carbide", "design": {"channel": "4H-SiC", "host": "Si", "guest": "Al", "share": 0.1, "nitrogen": 0.3}, "what": "one periodic stack of amorphous Si₀.₉Al₀.₁O₁.₁₉N₀.₅₁ and 4H-SiC(0001), with two interfaces", "formula": "Al4C120H24N24O56Si157", "method": "Quenched from the melt with the learned potential PET-MAD, and partly relaxed in r²SCAN with the channel's inner planes held. The barriers use this stack's line-up, HSE06 edges for the channel, and dielectric-dependent PBE0 edges for the vibrating glass. The channel is two mirrored halves, whose backs are capped with hydrogen and face each other across a gap.", "check_against_measurements": {"summary": "Barriers for holes were compared with 18 photoemission values from three groups, mostly of simple oxides on GaN. A change of insulator within one group's values was 0.63 eV off, against 1.03 eV for predicting no change, but among the metal oxides alone it was hardly better than predicting no change. Barriers for electrons failed the same check (1.6 eV off, no better than no change), and oxynitrides, the interface's own dipole and the other properties are unchecked.", "properties": {"barrier for holes": {"bar": "missed, with an error in a change of 0.63 eV, where 0.5 was allowed and predicting no change gives 1.03", "least_change_taken_as_resolved": "0.65 eV"}}, "failed": {"barrier for electrons": "an error in a change of 1.63 eV, against a bar of 0.50 and 1.60 for predicting no change"}}, "known_limit": "Against 12 measured cases on GaN and SiC, ten of this method's conduction edges were within about 0.8 eV, as often high as low. MgO's was about 3 eV too low, and that of an oxide of Al and Ti 1.5 eV too high. So a change in the barrier for electrons between insulators was no better than predicting none.", "caveats": ["By our own rule, a cell is partly crystallised if its cations' strongest Bragg peak is over half a perfect crystal's. Glassy ones have 0.15 to 0.4 of it, and some lie between.", "The hybrid's gaps of these glasses can miss those of real films by about 2 eV either way. Silica's is 9.9 eV against a measured 8.9 (Afanas'ev and Stesmans, 2000), and MgO's barriers on GaN are 2.3 eV for holes and 0.1 for electrons, against a measured 1.2 and 2.8 (Supardan and colleagues, 2019)."], "against_photoemission": "This very pair wasn't compared. In the check's SiO₂ on 4H-SiC, the insulator's conduction edge over the channel's valence edge is 0.13 eV above one group's measured value, and the barrier for holes is 0.88 eV above one group's measured value. Nitrogen moves the valence edge, and this design may miss by another amount.", "quench_ps": 13.8, "partly_crystallised": false, "strongest_bragg_peak_of_the_cations": 0.298, "barriers_ev": {"electrons": 2.331, "holes": 1.634}, "r2scan_gap_at_one_k_point_ev": 1.948, "largest_force_left_ev_angstrom": 0.079, "structure_from_learned_potential": {"lattice_angstrom": [[9.228, 5.328, 0.0], [-9.228, 5.328, 0.0], [0.0, 0.0, 44.584]], "sites_fractional": [["Si", 0.0031, 0.5006, 0.6127], ["Si", 0.1652, 0.8321, 0.6146], ["Si", 0.999, 0.9978, 0.6142], ["Si", 0.173, 0.3314, 0.6133], ["Si", 0.3396, 0.6654, 0.6168], ["Si", 0.3218, 0.1588, 0.6128], ["Si", 0.4998, 0.4964, 0.6136], ["Si", 0.6654, 0.8293, 0.6164], ["Si", 0.5013, 0.0101, 0.6161], ["Si", 0.6661, 0.3349, 0.6102], ["Si", 0.8354, 0.663, 0.6149], ["Si", 0.8331, 0.1667, 0.615], ["C", 0.1729, 0.6679, 0.6014], ["C", 0.3317, 0.9972, 0.6006], ["C", 0.1608, 0.1624, 0.5981], ["C", 0.3372, 0.5026, 0.5998], ["C", 0.5017, 0.8381, 0.6032], ["C", 0.494, 0.3285, 0.5996], ["C", 0.6688, 0.6645, 0.6014], ["C", 0.8306, 0.997, 0.6021], ["C", 0.6677, 0.1677, 0.5999], ["C", 0.8351, 0.5003, 0.5991], ["C", 0.9977, 0.8296, 0.6002], ["C", 0.0025, 0.3323, 0.6014], ["Si", 0.1688, 0.6674, 0.5585], ["Si", 0.3329, 0.9991, 0.5582], ["Si", 0.1654, 0.1657, 0.5571], ["Si", 0.3341, 0.5009, 0.5579], ["Si", 0.5, 0.8345, 0.5592], ["Si", 0.498, 0.3325, 0.5575], ["Si", 0.6675, 0.6666, 0.5584], ["Si", 0.8326, 0.9992, 0.5588], ["Si", 0.6666, 0.1661, 0.5577], ["Si", 0.8339, 0.5008, 0.5572], ["Si", 0.9992, 0.8324, 0.558], ["Si", 0.0004, 0.3329, 0.5583], ["C", 0.1667, 0.5, 0.5442], ["C", 0.3333, 0.8333, 0.5442], ["C", 0.1667, 1.0, 0.5442], ["C", 0.3333, 0.3333, 0.5442], ["C", 0.5, 0.6667, 0.5442], ["C", 0.5, 0.1667, 0.5442], ["C", 0.6667, 0.5, 0.5442], ["C", 0.8333, 0.8333, 0.5442], ["C", 0.6667, 1.0, 0.5442], ["C", 0.8333, 0.3333, 0.5442], ["C", 0.0, 0.6667, 0.5442], ["C", 0.0, 0.1667, 0.5442], ["Si", 0.1667, 0.5, 0.5017], ["Si", 0.3333, 0.8333, 0.5017], ["Si", 0.1667, 1.0, 0.5017], ["Si", 0.3333, 0.3333, 0.5017], ["Si", 0.5, 0.6667, 0.5017], ["Si", 0.5, 0.1667, 0.5017], ["Si", 0.6667, 0.5, 0.5017], ["Si", 0.8333, 0.8333, 0.5017], ["Si", 0.6667, 1.0, 0.5017], ["Si", 0.8333, 0.3333, 0.5017], ["Si", 0.0, 0.6667, 0.5017], ["Si", 0.0, 0.1667, 0.5017], ["C", 0.1667, 0.6667, 0.4876], ["C", 0.3333, 0.0, 0.4876], ["C", 0.1667, 0.1667, 0.4876], ["C", 0.3333, 0.5, 0.4876], ["C", 0.5, 0.8333, 0.4876], ["C", 0.5, 0.3333, 0.4876], ["C", 0.6667, 0.6667, 0.4876], ["C", 0.8333, 0.0, 0.4876], ["C", 0.6667, 0.1667, 0.4876], ["C", 0.8333, 0.5, 0.4876], ["C", 0.0, 0.8333, 0.4876], ["C", 0.0, 0.3333, 0.4876], ["Si", 0.1667, 0.6667, 0.4452], ["Si", 0.3333, 0.0, 0.4452], ["Si", 0.1667, 0.1667, 0.4452], ["Si", 0.3333, 0.5, 0.4452], ["Si", 0.5, 0.8333, 0.4452], ["Si", 0.5, 0.3333, 0.4452], ["Si", 0.6667, 0.6667, 0.4452], ["Si", 0.8333, 0.0, 0.4452], ["Si", 0.6667, 0.1667, 0.4452], ["Si", 0.8333, 0.5, 0.4452], ["Si", 0.0, 0.8333, 0.4452], ["Si", 0.0, 0.3333, 0.4452], ["C", 1.0, 0.5, 0.4312], ["C", 0.1667, 0.8333, 0.4312], ["C", 0.0, 0.0, 0.4312], ["C", 0.1667, 0.3333, 0.4312], ["C", 0.3333, 0.6667, 0.4312], ["C", 0.3333, 0.1667, 0.4312], ["C", 0.5, 0.5, 0.4312], ["C", 0.6667, 0.8333, 0.4312], ["C", 0.5, 1.0, 0.4312], ["C", 0.6667, 0.3333, 0.4312], ["C", 0.8333, 0.6667, 0.4312], ["C", 0.8333, 0.1667, 0.4312], ["Si", 1.0, 0.5, 0.3888], ["Si", 0.1667, 0.8333, 0.3888], ["Si", 0.0, 0.0, 0.3888], ["Si", 0.1667, 0.3333, 0.3888], ["Si", 0.3333, 0.6667, 0.3888], ["Si", 0.3333, 0.1667, 0.3888], ["Si", 0.5, 0.5, 0.3888], ["Si", 0.6667, 0.8333, 0.3888], ["Si", 0.5, 1.0, 0.3888], ["Si", 0.6667, 0.3333, 0.3888], ["Si", 0.8333, 0.6667, 0.3888], ["Si", 0.8333, 0.1667, 0.3888], ["C", 0.1667, 0.6667, 0.3746], ["C", 0.3333, 0.0, 0.3746], ["C", 0.1667, 0.1667, 0.3746], ["C", 0.3333, 0.5, 0.3746], ["C", 0.5, 0.8333, 0.3746], ["C", 0.5, 0.3333, 0.3746], ["C", 0.6667, 0.6667, 0.3746], ["C", 0.8333, 0.0, 0.3746], ["C", 0.6667, 0.1667, 0.3746], ["C", 0.8333, 0.5, 0.3746], ["C", 0.0, 0.8333, 0.3746], ["C", 0.0, 0.3333, 0.3746], ["H", 0.1667, 0.6667, 0.3506], ["H", 0.3333, 0.0, 0.3506], ["H", 0.1667, 0.1667, 0.3506], ["H", 0.3333, 0.5, 0.3506], ["H", 0.5, 0.8333, 0.3506], ["H", 0.5, 0.3333, 0.3506], ["H", 0.6667, 0.6667, 0.3506], ["H", 0.8333, 0.0, 0.3506], ["H", 0.6667, 0.1667, 0.3506], ["H", 0.8333, 0.5, 0.3506], ["H", 0.0, 0.8333, 0.3506], ["H", 0.0, 0.3333, 0.3506], ["Si", 0.9965, 0.5106, 0.999], ["Si", 0.171, 0.841, 0.0008], ["Si", 0.007, 0.0152, 0.997], ["Si", 0.1618, 0.3403, 0.0002], ["Si", 0.3322, 0.6708, 0.003], ["Si", 0.3348, 0.1682, 0.0013], ["Si", 0.5052, 0.5089, 0.9976], ["Si", 0.6624, 0.8369, 0.9993], ["Si", 0.4979, 0.0023, 0.0014], ["Si", 0.6711, 0.3332, 0.9978], ["Si", 0.841, 0.6858, 0.9984], ["Si", 0.8307, 0.1698, 0.0006], ["C", 0.1644, 0.6709, 0.0154], ["C", 0.3342, 0.0043, 0.0162], ["C", 0.1689, 0.1755, 0.0133], ["C", 0.3348, 0.5029, 0.0134], ["C", 0.5006, 0.837, 0.0152], ["C", 0.5039, 0.339, 0.0115], ["C", 0.6689, 0.6742, 0.013], ["C", 0.8346, 0.003, 0.0124], ["C", 0.6659, 0.1692, 0.015], ["C", 0.8301, 0.5084, 0.0122], ["C", 0.0062, 0.8467, 0.0134], ["C", 0.9962, 0.3407, 0.0139], ["Si", 0.1656, 0.6672, 0.057], ["Si", 0.3333, 0.0003, 0.0574], ["Si", 0.1664, 0.1674, 0.0562], ["Si", 0.3337, 0.4999, 0.0563], ["Si", 0.5006, 0.8342, 0.0571], ["Si", 0.5014, 0.3347, 0.0555], ["Si", 0.6671, 0.6679, 0.0559], ["Si", 0.8337, 0.9999, 0.0558], ["Si", 0.6666, 0.1674, 0.0567], ["Si", 0.8325, 0.5016, 0.0556], ["Si", 0.0011, 0.8361, 0.056], ["Si", 0.9992, 0.3351, 0.0563], ["C", 0.1667, 0.5, 0.0705], ["C", 0.3333, 0.8333, 0.0705], ["C", 0.1667, 1.0, 0.0705], ["C", 0.3333, 0.3333, 0.0705], ["C", 0.5, 0.6667, 0.0705], ["C", 0.5, 0.1667, 0.0705], ["C", 0.6667, 0.5, 0.0705], ["C", 0.8333, 0.8333, 0.0705], ["C", 0.6667, 1.0, 0.0705], ["C", 0.8333, 0.3333, 0.0705], ["C", 0.0, 0.6667, 0.0705], ["C", 0.0, 0.1667, 0.0705], ["Si", 0.1667, 0.5, 0.1129], ["Si", 0.3333, 0.8333, 0.1129], ["Si", 0.1667, 1.0, 0.1129], ["Si", 0.3333, 0.3333, 0.1129], ["Si", 0.5, 0.6667, 0.1129], ["Si", 0.5, 0.1667, 0.1129], ["Si", 0.6667, 0.5, 0.1129], ["Si", 0.8333, 0.8333, 0.1129], ["Si", 0.6667, 1.0, 0.1129], ["Si", 0.8333, 0.3333, 0.1129], ["Si", 0.0, 0.6667, 0.1129], ["Si", 0.0, 0.1667, 0.1129], ["C", 0.1667, 0.6667, 0.1271], ["C", 0.3333, 0.0, 0.1271], ["C", 0.1667, 0.1667, 0.1271], ["C", 0.3333, 0.5, 0.1271], ["C", 0.5, 0.8333, 0.1271], ["C", 0.5, 0.3333, 0.1271], ["C", 0.6667, 0.6667, 0.1271], ["C", 0.8333, 0.0, 0.1271], ["C", 0.6667, 0.1667, 0.1271], ["C", 0.8333, 0.5, 0.1271], ["C", 0.0, 0.8333, 0.1271], ["C", 0.0, 0.3333, 0.1271], ["Si", 0.1667, 0.6667, 0.1694], ["Si", 0.3333, 0.0, 0.1694], ["Si", 0.1667, 0.1667, 0.1694], ["Si", 0.3333, 0.5, 0.1694], ["Si", 0.5, 0.8333, 0.1694], ["Si", 0.5, 0.3333, 0.1694], ["Si", 0.6667, 0.6667, 0.1694], ["Si", 0.8333, 0.0, 0.1694], ["Si", 0.6667, 0.1667, 0.1694], ["Si", 0.8333, 0.5, 0.1694], ["Si", 0.0, 0.8333, 0.1694], ["Si", 0.0, 0.3333, 0.1694], ["C", 1.0, 0.5, 0.1834], ["C", 0.1667, 0.8333, 0.1834], ["C", 0.0, 0.0, 0.1834], ["C", 0.1667, 0.3333, 0.1834], ["C", 0.3333, 0.6667, 0.1834], ["C", 0.3333, 0.1667, 0.1834], ["C", 0.5, 0.5, 0.1834], ["C", 0.6667, 0.8333, 0.1834], ["C", 0.5, 1.0, 0.1834], ["C", 0.6667, 0.3333, 0.1834], ["C", 0.8333, 0.6667, 0.1834], ["C", 0.8333, 0.1667, 0.1834], ["Si", 1.0, 0.5, 0.2259], ["Si", 0.1667, 0.8333, 0.2259], ["Si", 0.0, 0.0, 0.2259], ["Si", 0.1667, 0.3333, 0.2259], ["Si", 0.3333, 0.6667, 0.2259], ["Si", 0.3333, 0.1667, 0.2259], ["Si", 0.5, 0.5, 0.2259], ["Si", 0.6667, 0.8333, 0.2259], ["Si", 0.5, 1.0, 0.2259], ["Si", 0.6667, 0.3333, 0.2259], ["Si", 0.8333, 0.6667, 0.2259], ["Si", 0.8333, 0.1667, 0.2259], ["C", 0.1667, 0.6667, 0.24], ["C", 0.3333, 0.0, 0.24], ["C", 0.1667, 0.1667, 0.24], ["C", 0.3333, 0.5, 0.24], ["C", 0.5, 0.8333, 0.24], ["C", 0.5, 0.3333, 0.24], ["C", 0.6667, 0.6667, 0.24], ["C", 0.8333, 0.0, 0.24], ["C", 0.6667, 0.1667, 0.24], ["C", 0.8333, 0.5, 0.24], ["C", 0.0, 0.8333, 0.24], ["C", 0.0, 0.3333, 0.24], ["H", 0.1667, 0.6667, 0.264], ["H", 0.3333, 0.0, 0.264], ["H", 0.1667, 0.1667, 0.264], ["H", 0.3333, 0.5, 0.264], ["H", 0.5, 0.8333, 0.264], ["H", 0.5, 0.3333, 0.264], ["H", 0.6667, 0.6667, 0.264], ["H", 0.8333, 0.0, 0.264], ["H", 0.6667, 0.1667, 0.264], ["H", 0.8333, 0.5, 0.264], ["H", 0.0, 0.8333, 0.264], ["H", 0.0, 0.3333, 0.264], ["N", 0.1507, 0.0065, 0.7044], ["Si", 0.0146, 0.6626, 0.6664], ["O", 0.2951, 0.3068, 0.9285], ["N", 0.6442, 0.2153, 0.7539], ["O", 0.8165, 0.1582, 0.9642], ["O", 0.2907, 0.1881, 0.8786], ["Si", 0.148, 0.9928, 0.6683], ["O", 0.7097, 0.7089, 0.7516], ["N", 0.652, 0.0772, 0.9156], ["N", 0.0198, 0.0409, 0.9561], ["Si", 0.6399, 0.0905, 0.8779], ["N", 0.5317, 0.4169, 0.8551], ["Si", 0.7095, 0.7316, 0.8275], ["O", 0.0474, 0.6669, 0.8365], ["O", 0.2249, 0.3497, 0.7851], ["Si", 0.01, 0.7876, 0.8234], ["Si", 0.5076, 0.6521, 0.6688], ["O", 0.5105, 0.0565, 0.6527], ["Si", 0.1256, 0.5735, 0.8445], ["Si", 0.1174, 0.3261, 0.8129], ["Si", 0.5795, 0.4152, 0.8208], ["O", 0.2582, 0.1291, 0.7639], ["O", 0.6761, 0.3378, 0.812], ["O", 0.6456, 0.7931, 0.6528], ["O", 0.0129, 0.8735, 0.9084], ["O", 0.0068, 0.5246, 0.6487], ["O", 0.2085, 0.3329, 0.6482], ["N", 0.9913, 0.3274, 0.6969], ["O", 0.0965, 0.2012, 0.7354], ["Si", 0.7228, 0.3567, 0.7291], ["O", 0.5194, 0.2933, 0.9178], ["N", 0.0113, 0.5516, 0.9615], ["N", 0.293, 0.1445, 0.6505], ["N", 0.1632, 0.6226, 0.9157], ["O", 0.13, 0.3284, 0.964], ["O", 0.6561, 0.5828, 0.8078], ["Si", 0.9291, 0.8748, 0.9381], ["Si", 0.8106, 0.053, 0.7952], ["Si", 0.1424, 0.3397, 0.7141], ["O", 0.7351, 0.0415, 0.7039], ["N", 0.1923, 0.8438, 0.9615], ["O", 0.9807, 0.9326, 0.7548], ["Si", 0.3467, 0.3184, 0.7729], ["N", 0.4828, 0.9949, 0.9635], ["Si", 0.5884, 0.6858, 0.9322], ["O", 0.8846, 0.5866, 0.9049], ["O", 0.5029, 0.9062, 0.7524], ["O", 0.7665, 0.8009, 0.9185], ["Si", 0.4756, 0.4098, 0.9297], ["Si", 0.4637, 0.786, 0.8439], ["O", 0.5412, 0.6401, 0.7039], ["Si", 0.6243, 0.1951, 0.7916], ["Si", 0.3099, 0.6394, 0.8969], ["Si", 0.5638, 0.2054, 0.6719], ["O", 0.6361, 0.8281, 0.9616], ["N", 0.5626, 0.6971, 0.8492], ["Si", 0.9708, 0.5234, 0.923], ["N", 0.4697, 0.7391, 0.9156], ["Al", 0.6577, 0.4781, 0.6748], ["O", 0.8093, 0.1829, 0.8662], ["N", 0.6864, 0.4915, 0.7161], ["Si", 0.3381, 0.3127, 0.6679], ["Si", 0.3389, 0.0046, 0.9494], ["O", 0.6922, 0.314, 0.9615], ["Si", 0.4217, 0.1698, 0.893], ["Si", 0.255, 0.0025, 0.7909], ["Si", 0.5053, 0.5388, 0.8708], ["Si", 0.8446, 0.8115, 0.7736], ["Si", 0.0243, 0.4832, 0.7169], ["N", 0.7797, 0.8771, 0.8031], ["O", 0.1263, 0.4834, 0.815], ["N", 0.7075, 0.263, 0.6953], ["O", 0.2474, 0.8608, 0.7732], ["O", 0.3665, 0.6563, 0.6539], ["O", 0.4418, 0.0603, 0.7958], ["O", 0.2884, 0.3585, 0.6985], ["N", 0.1404, 0.8306, 0.6535], ["O", 0.0383, 0.6276, 0.7], ["O", 0.5322, 0.1553, 0.8701], ["Al", 0.8608, 0.7248, 0.8915], ["O", 0.8585, 0.7542, 0.8492], ["O", 0.4407, 0.3094, 0.7992], ["O", 0.0061, 0.9888, 0.6506], ["O", 0.8082, 0.0532, 0.7597], ["O", 0.8654, 0.7399, 0.9628], ["O", 0.6605, 0.3453, 0.6471], ["O", 0.8221, 0.166, 0.651], ["O", 0.8935, 0.4435, 0.7397], ["O", 0.1706, 0.2872, 0.8434], ["O", 0.3314, 0.1401, 0.9651], ["O", 0.4519, 0.444, 0.7496], ["Si", 0.1846, 0.6826, 0.9521], ["O", 0.3187, 0.671, 0.9666], ["Si", 0.4101, 0.8905, 0.7811], ["Si", 0.1107, 0.0562, 0.7354], ["N", 0.2966, 0.6861, 0.8602], ["O", 0.4794, 0.286, 0.6856], ["O", 0.916, 0.7292, 0.7923], ["O", 0.3234, 0.4772, 0.8822], ["N", 0.0644, 0.2348, 0.901], ["Si", 0.1199, 0.2183, 0.9378], ["Al", 0.5517, 0.912, 0.9375], ["Al", 0.6685, 0.0497, 0.7396], ["O", 0.1752, 0.496, 0.7298], ["O", 0.0364, 0.4423, 0.8684], ["O", 0.3416, 0.0196, 0.9133], ["O", 0.4294, 0.8026, 0.8085], ["N", 0.5251, 0.5315, 0.9591], ["N", 0.8823, 0.3427, 0.9174], ["Si", 0.2151, 0.2876, 0.878], ["O", 0.5642, 0.9407, 0.8591], ["N", 0.5696, 0.5564, 0.9059], ["Si", 0.5969, 0.5709, 0.7317], ["O", 0.6865, 0.0942, 0.8052], ["Si", 0.8219, 0.1938, 0.6871], ["Si", 0.7459, 0.2208, 0.9397], ["Si", 0.9447, 0.2917, 0.8877], ["N", 0.5012, 0.4923, 0.6537], ["N", 0.1433, 0.9568, 0.8189], ["O", 0.9615, 0.1875, 0.8068], ["O", 0.8419, 0.6367, 0.6546]]}, "structure_after_r2scan": {"lattice_angstrom": [[9.228, 5.328, 0.0], [-9.228, 5.328, 0.0], [0.0, 0.0, 44.584]], "sites_fractional": [["Si", 0.0028, 0.4988, 0.6131], ["Si", 0.1646, 0.8301, 0.6151], ["Si", 0.999, 0.9966, 0.6146], ["Si", 0.1728, 0.3299, 0.6137], ["Si", 0.3395, 0.6636, 0.6171], ["Si", 0.3217, 0.1569, 0.6131], ["Si", 0.4996, 0.4945, 0.6137], ["Si", 0.6654, 0.8275, 0.6167], ["Si", 0.5011, 0.008, 0.6162], ["Si", 0.6667, 0.3332, 0.6107], ["Si", 0.8354, 0.6616, 0.6152], ["Si", 0.8329, 0.1648, 0.6153], ["C", 0.1727, 0.6662, 0.6016], ["C", 0.3314, 0.9953, 0.6007], ["C", 0.161, 0.1614, 0.5983], ["C", 0.3368, 0.5008, 0.6], ["C", 0.5017, 0.8365, 0.6034], ["C", 0.4949, 0.3272, 0.5998], ["C", 0.6687, 0.663, 0.6016], ["C", 0.8305, 0.9956, 0.6023], ["C", 0.668, 0.1664, 0.6], ["C", 0.835, 0.4989, 0.5993], ["C", 0.9978, 0.8287, 0.6004], ["C", 0.0023, 0.3308, 0.6017], ["Si", 0.169, 0.6673, 0.5587], ["Si", 0.3327, 0.9987, 0.5583], ["Si", 0.1652, 0.1656, 0.5574], ["Si", 0.334, 0.5006, 0.5581], ["Si", 0.5, 0.8343, 0.5594], ["Si", 0.4979, 0.3321, 0.5577], ["Si", 0.6677, 0.6663, 0.5585], ["Si", 0.8326, 0.9989, 0.5589], ["Si", 0.6667, 0.1659, 0.5579], ["Si", 0.8339, 0.5006, 0.5575], ["Si", 0.9991, 0.8322, 0.5582], ["Si", 0.0005, 0.3326, 0.5586], ["C", 0.1667, 0.5, 0.5442], ["C", 0.3333, 0.8333, 0.5442], ["C", 0.1667, 1.0, 0.5442], ["C", 0.3333, 0.3333, 0.5442], ["C", 0.5, 0.6667, 0.5442], ["C", 0.5, 0.1667, 0.5442], ["C", 0.6667, 0.5, 0.5442], ["C", 0.8333, 0.8333, 0.5442], ["C", 0.6667, 1.0, 0.5442], ["C", 0.8333, 0.3333, 0.5442], ["C", 0.0, 0.6667, 0.5442], ["C", 0.0, 0.1667, 0.5442], ["Si", 0.1667, 0.5, 0.5017], ["Si", 0.3333, 0.8333, 0.5017], ["Si", 0.1667, 1.0, 0.5017], ["Si", 0.3333, 0.3333, 0.5017], ["Si", 0.5, 0.6667, 0.5017], ["Si", 0.5, 0.1667, 0.5017], ["Si", 0.6667, 0.5, 0.5017], ["Si", 0.8333, 0.8333, 0.5017], ["Si", 0.6667, 1.0, 0.5017], ["Si", 0.8333, 0.3333, 0.5017], ["Si", 0.0, 0.6667, 0.5017], ["Si", 0.0, 0.1667, 0.5017], ["C", 0.1667, 0.6667, 0.4876], ["C", 0.3333, 0.0, 0.4876], ["C", 0.1667, 0.1667, 0.4876], ["C", 0.3333, 0.5, 0.4876], ["C", 0.5, 0.8333, 0.4876], ["C", 0.5, 0.3333, 0.4876], ["C", 0.6667, 0.6667, 0.4876], ["C", 0.8333, 0.0, 0.4876], ["C", 0.6667, 0.1667, 0.4876], ["C", 0.8333, 0.5, 0.4876], ["C", 0.0, 0.8333, 0.4876], ["C", 0.0, 0.3333, 0.4876], ["Si", 0.1667, 0.6667, 0.4452], ["Si", 0.3333, 0.0, 0.4452], ["Si", 0.1667, 0.1667, 0.4452], ["Si", 0.3333, 0.5, 0.4452], ["Si", 0.5, 0.8333, 0.4452], ["Si", 0.5, 0.3333, 0.4452], ["Si", 0.6667, 0.6667, 0.4452], ["Si", 0.8333, 0.0, 0.4452], ["Si", 0.6667, 0.1667, 0.4452], ["Si", 0.8333, 0.5, 0.4452], ["Si", 0.0, 0.8333, 0.4452], ["Si", 0.0, 0.3333, 0.4452], ["C", 1.0, 0.5, 0.4312], ["C", 0.1667, 0.8333, 0.4312], ["C", 0.0, 0.0, 0.4312], ["C", 0.1667, 0.3333, 0.4312], ["C", 0.3333, 0.6667, 0.4312], ["C", 0.3333, 0.1667, 0.4312], ["C", 0.5, 0.5, 0.4312], ["C", 0.6667, 0.8333, 0.4312], ["C", 0.5, 1.0, 0.4312], ["C", 0.6667, 0.3333, 0.4312], ["C", 0.8333, 0.6667, 0.4312], ["C", 0.8333, 0.1667, 0.4312], ["Si", 1.0, 0.5, 0.3888], ["Si", 0.1667, 0.8333, 0.3888], ["Si", 0.0, 0.0, 0.3888], ["Si", 0.1667, 0.3333, 0.3888], ["Si", 0.3333, 0.6667, 0.3888], ["Si", 0.3333, 0.1667, 0.3888], ["Si", 0.5, 0.5, 0.3888], ["Si", 0.6667, 0.8333, 0.3888], ["Si", 0.5, 1.0, 0.3888], ["Si", 0.6667, 0.3333, 0.3888], ["Si", 0.8333, 0.6667, 0.3888], ["Si", 0.8333, 0.1667, 0.3888], ["C", 0.1667, 0.6667, 0.3746], ["C", 0.3333, 0.0, 0.3746], ["C", 0.1667, 0.1667, 0.3746], ["C", 0.3333, 0.5, 0.3746], ["C", 0.5, 0.8333, 0.3746], ["C", 0.5, 0.3333, 0.3746], ["C", 0.6667, 0.6667, 0.3746], ["C", 0.8333, 0.0, 0.3746], ["C", 0.6667, 0.1667, 0.3746], ["C", 0.8333, 0.5, 0.3746], ["C", 0.0, 0.8333, 0.3746], ["C", 0.0, 0.3333, 0.3746], ["H", 0.1667, 0.6667, 0.3506], ["H", 0.3333, 0.0, 0.3506], ["H", 0.1667, 0.1667, 0.3506], ["H", 0.3333, 0.5, 0.3506], ["H", 0.5, 0.8333, 0.3506], ["H", 0.5, 0.3333, 0.3506], ["H", 0.6667, 0.6667, 0.3506], ["H", 0.8333, 0.0, 0.3506], ["H", 0.6667, 0.1667, 0.3506], ["H", 0.8333, 0.5, 0.3506], ["H", 0.0, 0.8333, 0.3506], ["H", 0.0, 0.3333, 0.3506], ["Si", 0.996, 0.5067, 0.9992], ["Si", 0.1701, 0.837, 0.0011], ["Si", 0.0054, 0.011, 0.9974], ["Si", 0.1611, 0.3362, 0.0004], ["Si", 0.3312, 0.6669, 0.0032], ["Si", 0.3341, 0.1646, 0.0015], ["Si", 0.5047, 0.5048, 0.9978], ["Si", 0.6616, 0.8328, 0.9996], ["Si", 0.4976, 0.9989, 0.0016], ["Si", 0.6707, 0.3298, 0.9981], ["Si", 0.8399, 0.6816, 0.9988], ["Si", 0.8297, 0.1663, 0.0009], ["C", 0.1639, 0.6675, 0.0157], ["C", 0.3336, 0.0011, 0.0163], ["C", 0.1685, 0.1721, 0.0135], ["C", 0.3341, 0.4995, 0.0135], ["C", 0.4998, 0.8335, 0.0153], ["C", 0.503, 0.3351, 0.0117], ["C", 0.6682, 0.6707, 0.0133], ["C", 0.8334, 0.9997, 0.0126], ["C", 0.6654, 0.1661, 0.0152], ["C", 0.8296, 0.5053, 0.0124], ["C", 0.0055, 0.8431, 0.0136], ["C", 0.9958, 0.3371, 0.014], ["Si", 0.1656, 0.6667, 0.0571], ["Si", 0.3332, 0.9998, 0.0574], ["Si", 0.1664, 0.167, 0.0562], ["Si", 0.3335, 0.4993, 0.0562], ["Si", 0.5005, 0.8337, 0.057], ["Si", 0.5012, 0.334, 0.0555], ["Si", 0.6669, 0.6674, 0.0559], ["Si", 0.8334, 0.9993, 0.0558], ["Si", 0.6663, 0.1669, 0.0568], ["Si", 0.8322, 0.5009, 0.0556], ["Si", 0.0012, 0.8357, 0.0561], ["Si", 0.999, 0.3346, 0.0563], ["C", 0.1667, 0.5, 0.0705], ["C", 0.3333, 0.8333, 0.0705], ["C", 0.1667, 1.0, 0.0705], ["C", 0.3333, 0.3333, 0.0705], ["C", 0.5, 0.6667, 0.0705], ["C", 0.5, 0.1667, 0.0705], ["C", 0.6667, 0.5, 0.0705], ["C", 0.8333, 0.8333, 0.0705], ["C", 0.6667, 1.0, 0.0705], ["C", 0.8333, 0.3333, 0.0705], ["C", 0.0, 0.6667, 0.0705], ["C", 0.0, 0.1667, 0.0705], ["Si", 0.1667, 0.5, 0.1129], ["Si", 0.3333, 0.8333, 0.1129], ["Si", 0.1667, 1.0, 0.1129], ["Si", 0.3333, 0.3333, 0.1129], ["Si", 0.5, 0.6667, 0.1129], ["Si", 0.5, 0.1667, 0.1129], ["Si", 0.6667, 0.5, 0.1129], ["Si", 0.8333, 0.8333, 0.1129], ["Si", 0.6667, 1.0, 0.1129], ["Si", 0.8333, 0.3333, 0.1129], ["Si", 0.0, 0.6667, 0.1129], ["Si", 0.0, 0.1667, 0.1129], ["C", 0.1667, 0.6667, 0.1271], ["C", 0.3333, 0.0, 0.1271], ["C", 0.1667, 0.1667, 0.1271], ["C", 0.3333, 0.5, 0.1271], ["C", 0.5, 0.8333, 0.1271], ["C", 0.5, 0.3333, 0.1271], ["C", 0.6667, 0.6667, 0.1271], ["C", 0.8333, 0.0, 0.1271], ["C", 0.6667, 0.1667, 0.1271], ["C", 0.8333, 0.5, 0.1271], ["C", 0.0, 0.8333, 0.1271], ["C", 0.0, 0.3333, 0.1271], ["Si", 0.1667, 0.6667, 0.1694], ["Si", 0.3333, 0.0, 0.1694], ["Si", 0.1667, 0.1667, 0.1694], ["Si", 0.3333, 0.5, 0.1694], ["Si", 0.5, 0.8333, 0.1694], ["Si", 0.5, 0.3333, 0.1694], ["Si", 0.6667, 0.6667, 0.1694], ["Si", 0.8333, 0.0, 0.1694], ["Si", 0.6667, 0.1667, 0.1694], ["Si", 0.8333, 0.5, 0.1694], ["Si", 0.0, 0.8333, 0.1694], ["Si", 0.0, 0.3333, 0.1694], ["C", 1.0, 0.5, 0.1834], ["C", 0.1667, 0.8333, 0.1834], ["C", 0.0, 0.0, 0.1834], ["C", 0.1667, 0.3333, 0.1834], ["C", 0.3333, 0.6667, 0.1834], ["C", 0.3333, 0.1667, 0.1834], ["C", 0.5, 0.5, 0.1834], ["C", 0.6667, 0.8333, 0.1834], ["C", 0.5, 1.0, 0.1834], ["C", 0.6667, 0.3333, 0.1834], ["C", 0.8333, 0.6667, 0.1834], ["C", 0.8333, 0.1667, 0.1834], ["Si", 1.0, 0.5, 0.2259], ["Si", 0.1667, 0.8333, 0.2259], ["Si", 0.0, 0.0, 0.2259], ["Si", 0.1667, 0.3333, 0.2259], ["Si", 0.3333, 0.6667, 0.2259], ["Si", 0.3333, 0.1667, 0.2259], ["Si", 0.5, 0.5, 0.2259], ["Si", 0.6667, 0.8333, 0.2259], ["Si", 0.5, 1.0, 0.2259], ["Si", 0.6667, 0.3333, 0.2259], ["Si", 0.8333, 0.6667, 0.2259], ["Si", 0.8333, 0.1667, 0.2259], ["C", 0.1667, 0.6667, 0.24], ["C", 0.3333, 0.0, 0.24], ["C", 0.1667, 0.1667, 0.24], ["C", 0.3333, 0.5, 0.24], ["C", 0.5, 0.8333, 0.24], ["C", 0.5, 0.3333, 0.24], ["C", 0.6667, 0.6667, 0.24], ["C", 0.8333, 0.0, 0.24], ["C", 0.6667, 0.1667, 0.24], ["C", 0.8333, 0.5, 0.24], ["C", 0.0, 0.8333, 0.24], ["C", 0.0, 0.3333, 0.24], ["H", 0.1667, 0.6667, 0.264], ["H", 0.3333, 0.0, 0.264], ["H", 0.1667, 0.1667, 0.264], ["H", 0.3333, 0.5, 0.264], ["H", 0.5, 0.8333, 0.264], ["H", 0.5, 0.3333, 0.264], ["H", 0.6667, 0.6667, 0.264], ["H", 0.8333, 0.0, 0.264], ["H", 0.6667, 0.1667, 0.264], ["H", 0.8333, 0.5, 0.264], ["H", 0.0, 0.8333, 0.264], ["H", 0.0, 0.3333, 0.264], ["N", 0.1509, 0.0032, 0.7047], ["Si", 0.0136, 0.6596, 0.6668], ["O", 0.2943, 0.3006, 0.929], ["N", 0.6448, 0.2072, 0.7546], ["O", 0.8132, 0.1517, 0.9647], ["O", 0.2877, 0.1783, 0.8793], ["Si", 0.1469, 0.9899, 0.6686], ["O", 0.7085, 0.701, 0.7523], ["N", 0.6517, 0.07, 0.9159], ["N", 0.0182, 0.035, 0.9565], ["Si", 0.6386, 0.0812, 0.8782], ["N", 0.5254, 0.4035, 0.8555], ["Si", 0.709, 0.7211, 0.8279], ["O", 0.0455, 0.6565, 0.8369], ["O", 0.226, 0.3403, 0.7857], ["Si", 0.0106, 0.7784, 0.8236], ["Si", 0.5087, 0.6494, 0.6691], ["O", 0.5097, 0.0529, 0.6527], ["Si", 0.1246, 0.564, 0.8447], ["Si", 0.1163, 0.3155, 0.8132], ["Si", 0.5777, 0.4038, 0.8214], ["O", 0.2571, 0.1192, 0.7641], ["O", 0.6742, 0.326, 0.8133], ["O", 0.6465, 0.79, 0.6532], ["O", 0.0135, 0.8676, 0.909], ["O", 0.0067, 0.5228, 0.6491], ["O", 0.2096, 0.3312, 0.6487], ["N", 0.9896, 0.3195, 0.6974], ["O", 0.0956, 0.1948, 0.7365], ["Si", 0.7217, 0.3482, 0.7296], ["O", 0.5172, 0.2847, 0.918], ["N", 0.0106, 0.547, 0.9617], ["N", 0.2919, 0.141, 0.6508], ["N", 0.1628, 0.6141, 0.9161], ["O", 0.1287, 0.3217, 0.9643], ["O", 0.656, 0.5716, 0.8086], ["Si", 0.9282, 0.869, 0.9385], ["Si", 0.8098, 0.0427, 0.7957], ["Si", 0.1401, 0.3319, 0.7148], ["O", 0.7359, 0.0345, 0.7044], ["N", 0.1925, 0.8388, 0.962], ["O", 0.9811, 0.9241, 0.7553], ["Si", 0.3471, 0.3094, 0.7731], ["N", 0.4828, 0.9902, 0.9637], ["Si", 0.5877, 0.6776, 0.9323], ["O", 0.884, 0.5801, 0.9051], ["O", 0.5045, 0.8979, 0.7527], ["O", 0.766, 0.7922, 0.9188], ["Si", 0.4747, 0.4026, 0.9298], ["Si", 0.4628, 0.7764, 0.8441], ["O", 0.5421, 0.6337, 0.7041], ["Si", 0.6244, 0.1857, 0.7923], ["Si", 0.3094, 0.6314, 0.897], ["Si", 0.5645, 0.2014, 0.672], ["O", 0.6339, 0.8204, 0.9618], ["N", 0.5616, 0.6873, 0.8494], ["Si", 0.9698, 0.5163, 0.9232], ["N", 0.4681, 0.7309, 0.9161], ["Al", 0.6556, 0.4734, 0.6754], ["O", 0.808, 0.1745, 0.8666], ["N", 0.6863, 0.4845, 0.7166], ["Si", 0.3366, 0.3083, 0.6682], ["Si", 0.3385, 0.999, 0.9497], ["O", 0.6926, 0.3096, 0.9619], ["Si", 0.4204, 0.1611, 0.8931], ["Si", 0.2547, 0.9921, 0.7914], ["Si", 0.5034, 0.5289, 0.8708], ["Si", 0.8447, 0.8034, 0.7741], ["Si", 0.0232, 0.4766, 0.717], ["N", 0.78, 0.8674, 0.8037], ["O", 0.1237, 0.472, 0.8154], ["N", 0.7053, 0.2544, 0.6958], ["O", 0.2476, 0.8512, 0.7735], ["O", 0.368, 0.6544, 0.6543], ["O", 0.4416, 0.0503, 0.7963], ["O", 0.286, 0.3497, 0.6993], ["N", 0.1394, 0.8277, 0.654], ["O", 0.0364, 0.6212, 0.7003], ["O", 0.5309, 0.1457, 0.8704], ["Al", 0.8635, 0.72, 0.8917], ["O", 0.8589, 0.7453, 0.8497], ["O", 0.441, 0.299, 0.7992], ["O", 0.0059, 0.9877, 0.6511], ["O", 0.8079, 0.0441, 0.7602], ["O", 0.8644, 0.7357, 0.9634], ["O", 0.6625, 0.343, 0.6477], ["O", 0.8207, 0.1608, 0.6512], ["O", 0.893, 0.4355, 0.74], ["O", 0.1695, 0.2775, 0.8438], ["O", 0.3297, 0.1338, 0.9654], ["O", 0.4522, 0.4368, 0.75], ["Si", 0.1832, 0.6775, 0.9521], ["O", 0.3154, 0.6641, 0.9669], ["Si", 0.4106, 0.8812, 0.7813], ["Si", 0.11, 0.0496, 0.7361], ["N", 0.2955, 0.6768, 0.8603], ["O", 0.4794, 0.2819, 0.6855], ["O", 0.9152, 0.7199, 0.7927], ["O", 0.3219, 0.4682, 0.8826], ["N", 0.0634, 0.2276, 0.9014], ["Si", 0.1192, 0.2118, 0.9381], ["Al", 0.55, 0.9048, 0.9377], ["Al", 0.6693, 0.0423, 0.7401], ["O", 0.1739, 0.4894, 0.7301], ["O", 0.0361, 0.4349, 0.869], ["O", 0.341, 0.0118, 0.9136], ["O", 0.4297, 0.7937, 0.8087], ["N", 0.5267, 0.5242, 0.9593], ["N", 0.8815, 0.3354, 0.9178], ["Si", 0.2134, 0.2789, 0.8783], ["O", 0.5634, 0.9301, 0.8599], ["N", 0.568, 0.5484, 0.906], ["Si", 0.5972, 0.5637, 0.7322], ["O", 0.686, 0.0843, 0.8058], ["Si", 0.8203, 0.1861, 0.6874], ["Si", 0.7437, 0.2142, 0.9399], ["Si", 0.9431, 0.2839, 0.888], ["N", 0.5006, 0.489, 0.654], ["N", 0.1446, 0.9474, 0.8196], ["O", 0.9612, 0.1761, 0.8074], ["O", 0.8414, 0.634, 0.655]]}, "definitions": "The barrier for holes is the channel's valence edge less the insulator's, and that for electrons is the insulator's conduction edge less the channel's. By our own rule, the glass's valence edge passes over one filled level for every 20 anions, which in oxides usually puts it 0.2 to 0.7 eV under the highest, and with nitrogen can put it further. Its conduction edge passes over up to as many empty levels that are spread over fewer than ten atoms.", "run_times": ["r²SCAN and HSE06 on the channel's crystal (8 atoms): 8 s on 16 vCPUs (Intel Xeon).", "melt, quench and vibrations of the glass with PET-MAD, 6 runs (121 atoms): 1,968 to 2,342 s each on 4 vCPUs (AMD EPYC).", "r²SCAN relaxation of the glass in the DFT code, 6 runs (121 atoms): 79 to 375 s each on 16 vCPUs (AMD EPYC, Intel Xeon).", "levels of the glass in the DFT code, once with HSE06 and twice with dielectric-dependent PBE0, 6 runs (121 atoms): 205 to 461 s each on 16 vCPUs (AMD EPYC, Intel Xeon).", "melt and quench of the insulator on the channel with PET-MAD, 10 runs (289 atoms): 1,358 to 1,870 s each on 16 vCPUs (AMD EPYC).", "r²SCAN relaxation of the stack in the DFT code, 10 runs (385 atoms): 147 to 444 s each on 16 vCPUs (AMD EPYC, Intel Xeon)."]}